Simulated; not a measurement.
{"series": "Exchange of hydroxide, oxide or water for C₆H₆O₂, to give Hf(IV) with n × catecholate, at a net charge of 0", "what_changes": "the number of ligands, n", "about": "These values are gathered from the members' own records, and the series may have further members that aren't given here. A pair of members is compared in the methods that have both. The methods disagree on it if two put it in opposite orders, each by more than any stated margin, and it's otherwise too close to tell if one is within that margin. Signs are counted likewise. A percentage is null where the mean size is within the margin. Agreement between methods doesn't show that they're right.", "quantities": [{"quantity": "log₁₀ K of exchange, with 12 outer waters", "methods_and_checks": ["Single points in def2-TZVPD and SMD water, with any CCSD(T) in a local approximation (DLPNO) and near its basis limit, on B3LYP-D4's structures and vibrations of the lowest forms that a learned potential proposed, at 25 °C. Any CCSD(T) has ωB97M-V's outer waters. All methods share their arrangements, which scatter by about 6 kJ/mol a solute, so small differences between members may be chance. We found too few measured constants of this sort to check it. As a rough guide, this is the check of our binding constants. Against 553 binding constants that were measured, or follow from measured constants, ωB97M-V's values with 12 outer waters were 2.5 powers of ten off on average (50% of their mean size), with a mean error of +1.8."], "members": [{"member": "n = 1", "note": "[Hf(OH)₄(H₂O)₂] + C₆H₆O₂ ⇌ [Hf(C₆H₄O₂)(OH)₂(H₂O)₂] + 2 H₂O.", "ωB97M-V": 6.0, "PBE0-D3(BJ)": 7.7, "r²SCAN-D4": 6.4, "CCSD(T)": 7.1}, {"member": "n = 2", "note": "[Hf(C₆H₄O₂)(OH)₂(H₂O)₂] + C₆H₆O₂ ⇌ [Hf(C₆H₄O₂)₂(H₂O)₃] + H₂O.", "ωB97M-V": 6.9, "PBE0-D3(BJ)": 6.2, "r²SCAN-D4": 6.7}], "agreement": {"margin": 0.5, "all methods": {"on_each_member's_sign": {"agree": 2, "disagree": 0}, "on_each_pair's_order": {"agree": 0, "disagree": 1}}, "PBE0-D3(BJ) against ωB97M-V": {"on_each_member's_sign": {"agree": 2, "disagree": 0}, "on_each_pair's_order": {"agree": 0, "disagree": 1}, "mean_difference": 0.5, "mean_absolute_difference_as_percent_of_the_mean_size": 18.6, "mean_absolute_difference_in_changes_between_members_as_percent_of_their_mean_size": 266.7}, "r²SCAN-D4 against ωB97M-V": {"on_each_member's_sign": {"agree": 2, "disagree": 0}, "on_each_pair's_order": {"agree": 0, "disagree": 0, "too_close_to_tell": 1}, "mean_difference": 0.1, "mean_absolute_difference_as_percent_of_the_mean_size": 4.7, "mean_absolute_difference_in_changes_between_members_as_percent_of_their_mean_size": 66.7}}}, {"quantity": "log₁₀ K of exchange, with no outer waters", "methods_and_checks": ["Single points in def2-TZVPD and SMD water, with any CCSD(T) in a local approximation (DLPNO) and near its basis limit, on B3LYP-D4's structures and vibrations of the lowest forms that a learned potential proposed, at 25 °C. Each species' form was chosen by ωB97M-V, allowing for outer waters, and so needn't be its lowest without them, or in another method. We found too few measured constants of this sort to check it. As a rough guide, this is the check of our binding constants. Against 553 binding constants that were measured, or follow from measured constants, ωB97M-V's values with no outer waters were 9.3 powers of ten off on average (185% of their mean size), with a mean error of +9.3."], "members": [{"member": "n = 1", "note": "[Hf(OH)₄(H₂O)₂] + C₆H₆O₂ ⇌ [Hf(C₆H₄O₂)(OH)₂(H₂O)₂] + 2 H₂O.", "ωB97M-V": 5.6, "PBE0-D3(BJ)": 6.1, "r²SCAN-D4": 5.8, "LC-ωPBE-D3(BJ)": 6.1, "CCSD(T)": 6.8}, {"member": "n = 2", "note": "[Hf(C₆H₄O₂)(OH)₂(H₂O)₂] + C₆H₆O₂ ⇌ [Hf(C₆H₄O₂)₂(H₂O)₃] + H₂O.", "ωB97M-V": 2.7, "PBE0-D3(BJ)": 2.0, "r²SCAN-D4": 3.1, "LC-ωPBE-D3(BJ)": 2.1}], "agreement": {"margin": 0.5, "all methods": {"on_each_member's_sign": {"agree": 2, "disagree": 0}, "on_each_pair's_order": {"agree": 1, "disagree": 0}}, "PBE0-D3(BJ) against ωB97M-V": {"on_each_member's_sign": {"agree": 2, "disagree": 0}, "on_each_pair's_order": {"agree": 1, "disagree": 0}, "mean_difference": -0.1, "mean_absolute_difference_as_percent_of_the_mean_size": 14.5, "mean_absolute_difference_in_changes_between_members_as_percent_of_their_mean_size": 41.4}, "r²SCAN-D4 against ωB97M-V": {"on_each_member's_sign": {"agree": 2, "disagree": 0}, "on_each_pair's_order": {"agree": 1, "disagree": 0}, "mean_difference": 0.3, "mean_absolute_difference_as_percent_of_the_mean_size": 7.2, "mean_absolute_difference_in_changes_between_members_as_percent_of_their_mean_size": 6.9}, "LC-ωPBE-D3(BJ) against ωB97M-V": {"on_each_member's_sign": {"agree": 2, "disagree": 0}, "on_each_pair's_order": {"agree": 1, "disagree": 0}, "mean_difference": -0.05, "mean_absolute_difference_as_percent_of_the_mean_size": 13.3, "mean_absolute_difference_in_changes_between_members_as_percent_of_their_mean_size": 37.9}}}, {"quantity": "the product's shortest bond from the centre to that ligand, in Å", "methods_and_checks": ["B3LYP-D4 in C-PCM water, with no outer waters. Each species' form was chosen by ωB97M-V, allowing for outer waters, and so needn't be its lowest without them, or in another method."], "members": [{"member": "n = 1", "note": "In [Hf(C₆H₄O₂)(OH)₂(H₂O)₂].", "B3LYP-D4": 2.082}, {"member": "n = 2", "note": "In [Hf(C₆H₄O₂)₂(H₂O)₃].", "B3LYP-D4": 2.058}]}]}